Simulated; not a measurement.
{"formula": "CaAg4Bi", "space_group": "F-43m", "property": "relaxed structure and formation energy", "method": {"name": "r²SCAN", "program": "dft", "known_error": "On alloys and other crystals with few anions or none in our tests, it missed measured formation enthalpies by 0.05 eV per atom and volumes by 1.5% on average. Its competing phases and elements may have used any of our builds. Put on one zero, their energies agreed within 0.13 meV per atom in nine of ten, but about one magnetic run in fifty ended in another state."}, "notes": ["A learned potential took the relaxation's first steps, and DFT finished it. No distortion of lower symmetry was looked for, except any that an order of spins or orbitals brings, so the crystal may be unstable against one.", "The hull is built from a list of measured and predicted phases of these elements, in the same method. Most of those were relaxed by a learned potential and then loosely by DFT, which in a few left the potential's cell as it was.", "In our tests the cohesive energies of 22 transition metals missed by 0.4 eV per atom on average, and a compound carries its elements' errors in proportion.", "Without spin–orbit coupling, which lowers free atoms of Tl, Pb, Bi and Po, the cohesive energy is too high.", "The states at the Fermi level are averaged over about 0.1 eV.", "The formation energy is relative to fcc Ca, fcc Ag and rhombohedral Bi.", "Our list of phases has no other structure of this formula, so none was compared."], "values": {"formation_energy_eV_per_atom": -0.24, "energy_above_hull_meV_per_atom": 86, "cohesive_energy_eV_per_atom": 2.88, "band_gap_eV": 0.0, "states_at_fermi_level_per_eV_per_atom": 0.34, "unenhanced_sommerfeld_coefficient_mJ_per_K2_per_mol_of_atoms": 0.81, "density_g_per_cm3": 8.76, "volume_Å3_per_atom": 21.5, "magnetic_order": "none", "formation_energy_with_spin_orbit_eV_per_atom": -0.232, "band_gap_with_spin_orbit_eV": 0.0, "states_at_fermi_level_with_spin_orbit_per_eV_per_atom": 0.4, "dimensions_of_bonding": 3, "is_polar": false, "nearest_neighbours_Å": {"Ag–Ag": 2.82, "Ca–Ag": 3.32, "Ag–Bi": 3.33}, "neighbours": {"Ca": "12 Ag at 3.32 Å and 4 Bi at 3.47 Å", "Ag": "6 Ag (3 at 2.82 and 3 at 2.85 Å), 3 Ca at 3.32 Å and 3 Bi at 3.33 Å [icosahedron]", "Bi": "12 Ag at 3.33 Å and 4 Ca at 3.47 Å"}, "lowest_mixture_of_other_formulas": [{"formula": "CaAgBi", "space_group": "P6_3mc", "share_of_atoms": 0.5, "formation_energy_eV_per_atom": -0.652, "structure_is_from": "the Materials Project"}, {"formula": "Ag", "share_of_atoms": 0.5}], "energy_above_that_mixture_meV_per_atom": 86}, "structure": {"cell": {"a": 8.021}, "sites": [["Ca", "4a", 0, 0, 0], ["Ag", "16e", 0.6257, 0.6257, 0.6257], ["Bi", "4c", 0.25, 0.25, 0.25]], "relaxed_in": "r²SCAN", "before_relaxation": {"source": "a calculated one from the Alexandria database", "space_group": "F-43m", "cell": {"a": 8.093}, "sites": [["Ca", "4a", 0, 0, 0], ["Ag", "16e", 0.6255, 0.6255, 0.6255], ["Bi", "4c", 0.25, 0.25, 0.25]]}}, "notes_on_the_results": {"notes": ["The values with spin–orbit coupling rest on a further run, with no atom moved. All the others leave it out. The coupling's change in the states at the Fermi level is only rough, above all near a band's edge, since its tetrahedra aren't corrected for the bands' curvature.", "The relaxed crystal is itself among the listed phases, one built by analogy with a form of CaAu₄Bi.", "No lower state came from starting with parallel or opposed spins."]}, "run_times": {"relaxation_and_ground_state": ["The learned potential PET-MAD, first guess at the structure, which DFT may not use (6 atoms): 17 s on 4 vCPUs (AMD EPYC).", "r²SCAN single point, 8 runs: from 4 s (6 atoms, 6×6×6 k-mesh, light settings) to 17 s (12 atoms, 108 k-points, spin-polarised, light settings) on 4 vCPUs (AMD EPYC), summing to 66 s.", "r²SCAN relaxation (6 atoms, 7×7×7 k-mesh, 4 steps): 8 s on 4 vCPUs (AMD EPYC).", "r²SCAN single point with band energies (6 atoms, 7×7×7 k-mesh, bands at 72 k-points): 11 s on 4 vCPUs (AMD EPYC).", "r²SCAN single point with density of states (6 atoms, 5×5×5 k-mesh, 10×10×10 k-mesh for the density of states): 7 s on 4 vCPUs (AMD EPYC).", "r²SCAN+SOC single point with density of states (6 atoms, 5×5×5 k-mesh, 10×10×10 k-mesh for the density of states): 12 s on 16 vCPUs (AMD EPYC).", "Together these used 10 vCPU-minutes."]}}